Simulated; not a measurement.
{"formula": "NaLi3U2S6", "space_group": "C2/m", "property": "Bader charges", "method": {"name": "r²SCAN, with Bader's analysis of the density", "program": "our DFT code", "known_error": "In our tests on over 100 crystals, our DFT code's and VASP's mean charges of an element differed by 0.01 e in the median, and by about 0.3 e at most, in perchlorates, where our DFT code's match a calculation with all the electrons."}, "notes": ["Sites are numbered by element in the order of the structure's list, and are given only where an element's atoms differ by 0.05 e or more.", "A Bader charge is not an oxidation state: in a salt it's usually smaller, and in an alloy it also counts how the atoms share the space.", "Our own script averages the atoms' charges, and gives any maximum of the density on a bond between two like atoms of a non-metal or metalloid to those atoms.", "The remaining notes are on the crystal's structure and ground state.", "A partly filled 5f shell has several states in r²SCAN, and a calculation can end in one that is up to 0.1 eV per atom above the lowest, with another gap and another ranking of the magnetic orders.", "The ground state's moments on uranium are the spins alone, without the orbital moments that spin–orbit coupling brings. The real moments on uranium, and their order, may be quite different, or they may vanish.", "r²SCAN puts the filled 5f levels of uranium too high and the empty ones too low, so the real gap may be much wider than r²SCAN's.", "r²SCAN can choose the wrong magnetic order, or give one to a crystal that really has none."], "caution": "The crystal's structure or ground state is in some doubt; see the notes after the results.", "structure": {"cell": {"a": 16.422, "b": 3.987, "c": 7.788, "beta": 101.49}, "sites": [["Na", "2a", 0, 0, 0], ["Li", "2c", 0, 0, 0.5], ["Li", "4i", 0.34, 0, 0.1635], ["U", "4i", 0.341, 0, 0.6798], ["S", "4i", 0.17, 0, 0.5726], ["S", "4i", 0.1743, 0, 0.0932], ["S", "4i", 0.4998, 0, 0.7355]], "relaxed_in": "r²SCAN", "starting_structure": "a calculated one from the Alexandria database"}, "values": {"mean_charges_e": {"Na": 0.85, "Li": 0.91, "U": 2.09, "S": -1.29}, "charges_of_unlike_sites_e": {"S1": -1.25, "S2": -1.31, "S3": -1.32}, "mean_basin_volumes_Å3": {"Na": 8.7, "Li": 4.0, "U": 19.5, "S": 31.7}}, "ground_state": {"method": "r²SCAN", "program": "our DFT code", "energy_above_hull_meV_per_atom": null, "magnetic_order": "ferromagnetic", "kind_of_order_is_decided_in_this_method": false}, "notes_on_the_results": {"notes": ["The remaining notes are on the crystal's structure and ground state.", "The magnetic order is undecided, since the lowest states are too close to rank with confidence.", "An order of the f orbitals shifts atoms by up to 0.02 Å, which is averaged out in the structure that is given.", "The f electrons can settle in several states here, and a plain start needn't reach the lowest. So after a first relaxation and search of the magnetic orders, our DFT code searched for it, on coarse settings and with no symmetry imposed. The r²SCAN structure and order were then found again, starting from that search's orbitals, which may have less symmetry than the structure that is given. A lower state may still exist, as in a larger cell. The crystal isn't compared with competing phases, since their orbitals weren't searched in that way. The ground state wasn't run with spin–orbit coupling, since such a run can't be started from chosen orbitals here."]}, "run_times": {"this_property": ["Our DFT code, r²SCAN single point with Bader charges (12 atoms, 160 k-points, spin-polarised): 13 min on 4 vCPUs (Intel Xeon)."]}}